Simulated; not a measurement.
{"formula": "MgIn12Ga7", "space_group": "R-3", "property": "electric field gradients and quadrupole couplings", "method": {"name": "r²SCAN", "program": "dft", "known_error": "In our tests on 74 crystals, 83 quadrupole couplings of various elements lay typically 10% from the measured ones, and within 25% four times in five, though small ones can be far off."}, "notes": ["The gradients are for atoms at rest. Vzz is the tensor's principal value of largest size. A coupling is the size of eQVzz/h, for the isotope's tabulated quadrupole moment Q (Stone, IAEA, INDC(NDS)-0833, 2021). A site's number counts its element's sites in the structure's order.", "Spin–orbit coupling is left out, which can move the gradients at and beside In. In our tests it moved some heavy elements' by next to nothing, and Bi's in Bi₂Se₃ by over half.", "At Mg, In1 and In2, a coarser mesh of k-points may change the gradient by up to a quarter, or by 0.04 × 10²¹ V/m² where it is small."], "caution": "Some of these results are doubtful; see the notes after them.", "values": {"sites": {"Mg": {"Vzz_1e21_V_per_m2": 0.26, "asymmetry": 0.0, "isotope": "25Mg", "quadrupole_coupling_size_MHz": 1.25, "highest_NQR_line_MHz": 0.376}, "In1": {"Vzz_1e21_V_per_m2": 4.57, "asymmetry": 0.19, "isotope": "115In", "quadrupole_coupling_size_MHz": 85.3, "highest_NQR_line_MHz": 14.2}, "In2": {"Vzz_1e21_V_per_m2": 5.71, "asymmetry": 0.68, "isotope": "115In", "quadrupole_coupling_size_MHz": 107, "highest_NQR_line_MHz": 17.1}, "Ga1": {"Vzz_1e21_V_per_m2": 1.21, "asymmetry": 0.0, "Vzz_axis": "along c", "isotope": "69Ga", "quadrupole_coupling_size_MHz": 5.01, "highest_NQR_line_MHz": 2.5}, "Ga2": {"Vzz_1e21_V_per_m2": 2.08, "asymmetry": 0.98, "isotope": "69Ga", "quadrupole_coupling_size_MHz": 8.59, "highest_NQR_line_MHz": 4.93}}}, "structure": {"cell": {"a": 15.227, "c": 7.019}, "sites": [["Mg", "3a", 0, 0, 0], ["In", "18f", 0.0741, 0.2292, 0.8828], ["In", "18f", 0.04, 0.6151, 0.1205], ["Ga", "3b", 0, 0, 0.5], ["Ga", "18f", 0.0482, 0.1641, 0.2869]], "relaxed_in": "r²SCAN", "starting_structure": "a calculated one from the Alexandria database"}, "ground_state": {"method": "r²SCAN", "program": "dft", "energy_above_hull_meV_per_atom": 48, "magnetic_order": "none"}, "notes_on_the_results": {"notes": ["By Löwdin's projections, Ga1's p orbital along the axis of Vzz holds 0.69 electrons, and the two across it 0.66 each on average; Ga2's p orbital along the axis of Vzz holds 0.66 electrons, and the two across it 0.71 each on average. These counts move charge from anions to cations, so they compare only between sites with like neighbours, and to about 0.03 electron. In our tests an imbalance of under 0.2 electron followed the gradient poorly.", "Where the asymmetry is near 1, Vzz's sign and axis say little.", "The remaining notes are on the crystal's structure and ground state.", "The crystal's relaxation moved far from the starting structure."]}, "run_times": {"this_property": ["r²SCAN single point with electric field gradients, 2 runs (20 atoms): 20 s (224 k-points) and 30 s (490 k-points) on 16 vCPUs (Intel Xeon).", "r²SCAN single point (20 atoms, 250 k-points): 42 s on 16 vCPUs (Intel Xeon).", "Together these used 25 vCPU-minutes."]}}